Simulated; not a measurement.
{"formula": "TlMnCrS3", "space_group": "P2_1/m", "property": "relaxed structure and formation energy", "method": {"name": "r²SCAN", "program": "our DFT code", "known_error": "On compounds other than oxides and halides in our tests, it missed measured formation enthalpies by 0.06 eV per atom and volumes by 1.6% on average. Its competing phases and elements may have used any of our builds. Put on one zero, their energies agreed within 0.13 meV per atom in nine of ten, but about one magnetic run in fifty ended in another state."}, "notes": ["The values with spin–orbit coupling rest on a further run, with no atom moved and the spins started along c. All the others leave it out. In our tests on six compounds, our DFT code and VASP differed by 0.01 eV per atom on average in the coupling's effect on the formation energy.", "The hull is built from a list of measured and predicted phases of these elements, in the same method. Most of those were relaxed by a learned potential and then loosely by DFT, which in a few left the potential's cell as it was.", "In our tests the cohesive energies of 22 transition metals missed by 0.4 eV per atom on average, and a compound carries its elements' errors in proportion.", "Without spin–orbit coupling, which lowers free atoms of Tl, Pb, Bi and Po, the cohesive energy is too high.", "A label such as S1 counts that element's sites, in the structure's order.", "Our list of phases has no other structure of this formula, so none was compared.", "Its gap is called direct or indirect in the zone of the magnetic cell, which is twice as large as the crystal's primitive cell and folds its bands.", "With spin–orbit coupling a gap in r²SCAN is usually too narrow, so it needn't be nearer the real one than the gap without.", "r²SCAN can choose the wrong magnetic order, or give one to a crystal that really has none."], "caution": "Some of these results are doubtful; see the notes after them.", "structure": {"cell": {"a": 8.104, "b": 3.682, "c": 9.829, "beta": 117.12}, "sites": [["Tl", "2e", 0, 0.25, 0.2607], ["Mn", "2e", 0.4522, 0.25, 0.882], ["Cr", "2e", 0.5364, 0.25, 0.3616], ["S", "2e", 0.2518, 0.25, 0.6242], ["S", "2e", 0.344, 0.25, 0.0696], ["S", "2e", 0.6559, 0.25, 0.6303]], "relaxed_in": "r²SCAN", "before_relaxation": {"source": "a calculated one from the Alexandria database", "space_group": "P2_1/m", "cell": {"a": 7.901, "b": 3.47, "c": 9.43, "beta": 111.49}, "sites": [["Tl", "2e", 0.0044, 0.25, 0.2252], ["Mn", "2e", 0.4742, 0.25, 0.8958], ["Cr", "2e", 0.5312, 0.25, 0.3431], ["S", "2e", 0.2651, 0.25, 0.662], ["S", "2e", 0.3409, 0.25, 0.069], ["S", "2e", 0.6568, 0.25, 0.6144]]}}, "values": {"formation_energy_eV_per_atom": -0.909, "energy_above_hull_meV_per_atom": 33, "cohesive_energy_eV_per_atom": 3.85, "band_gap_eV": 0.99, "gap_is_direct": false, "least_direct_gap_eV": 1.2, "density_g_per_cm3": 5.18, "volume_Å3_per_atom": 21.75, "magnetic_order": "antiferromagnetic", "kind_of_order_is_decided_in_this_method": true, "net_moment_μB_per_formula_unit": 0.0, "formation_energy_with_spin_orbit_eV_per_atom": -0.883, "band_gap_with_spin_orbit_eV": 0.89, "dimensions_of_bonding": 3, "is_polar": false, "nearest_neighbours_Å": {"Mn–S": 2.3, "Cr–S": 2.36, "Tl–S": 3.1}, "neighbours": {"Tl": "7 S at 3.10 to 3.67 Å and 2 Tl at 3.68 Å [1 more S at 4.01 Å]", "Mn": "4 S (1 at 2.30, 2 at 2.37 and 1 at 2.38 Å), 2 Mn at 2.78 Å and 2 Cr at 3.05 Å [MnS₄ tetrahedron, angles 102 to 122°]", "Cr": "6 S at 2.36 to 2.57 Å and 2 Mn at 3.05 Å [CrS₆ octahedron, angles 83 to 98°]", "S1": "1 Mn at 2.30 Å, 2 Cr at 2.48 Å and 3 Tl (1 at 3.21 and 2 at 3.31 Å)", "S2": "3 Mn (2 at 2.37 and 1 at 2.38 Å), 1 Cr at 2.57 Å and 2 Tl at 3.67 Å", "S3": "3 Cr (1 at 2.36 and 2 at 2.44 Å) and 2 Tl at 3.10 Å"}, "shortest_distances_of_other_pairs_Å": {"Cr–Cr": 3.55, "Tl–Mn": 3.76, "Tl–Cr": 3.99}, "lowest_mixture_of_other_formulas": [{"formula": "MnCr2S4", "space_group": "Fd-3m", "share_of_atoms": 0.583, "formation_energy_eV_per_atom": -1.108, "structure_is_from": "the Materials Project"}, {"formula": "Tl2S", "space_group": "P3", "share_of_atoms": 0.25, "formation_energy_eV_per_atom": -0.436, "structure_is_from": "the Materials Project"}, {"formula": "MnS", "space_group": "F-43m", "share_of_atoms": 0.167, "formation_energy_eV_per_atom": -1.12, "structure_is_from": "the Materials Project"}], "energy_above_that_mixture_meV_per_atom": 33}, "notes_on_the_results": {"notes": ["DFT reaches this structure both by itself and after a learned potential has taken the relaxation's first steps. No distortion of lower symmetry was looked for, except any that an order of spins or orbitals brings, so the crystal may be unstable against one.", "Through its 7 S, Tl shares faces with 2 Tl, edges with 2 Tl, 3 Mn and 4 Cr, and corners with 3 Mn and 6 Cr. Through its 4 S, Mn shares edges with 3 Tl, 2 Mn and 2 Cr, and corners with 3 Tl, 2 Mn (Mn–S–Mn 102°) and 1 Cr. Through its 6 S, Cr shares edges with 4 Tl, 2 Mn and 4 Cr, and corners with 6 Tl and 1 Mn.", "The formation energy is relative to hcp Tl, antiferromagnetic δ-Mn (lower in r²SCAN than its usual form), antiferromagnetic bcc Cr and orthorhombic S₈.", "The MnS in the mixture lies 45 meV per atom below its usual form, which is in space group Fm-3m (COD 9008675).", "Without a U, the gap in r²SCAN of a compound with moments on an open d shell can be several times too narrow."]}, "run_times": {"relaxation_and_ground_state": ["The learned potential PET-OMat, first guess at the structure, which DFT may not use (12 atoms): 9 s on 4 vCPUs (Intel Xeon).", "Our DFT code, r²SCAN single point, 12 runs (12 atoms, spin-polarised): from 23 s to 41 s (both of those: 48 k-points, light settings) on 4 vCPUs (Intel Xeon), summing to 5.7 min.", "Our DFT code, r²SCAN single point, 33 runs (spin-polarised): from 7 s (24 atoms, 24 k-points, light settings) to 42 s (12 atoms, 192 k-points) on 16 vCPUs (Intel Xeon), summing to 8.9 min.", "Our DFT code, r²SCAN relaxation, 11 runs (spin-polarised): from 8 s (12 atoms, 36 k-points, 2 steps) to 58 s (12 atoms, 168 k-points, 10 steps) on 16 vCPUs (Intel Xeon), summing to 5.3 min.", "Our DFT code, r²SCAN single point with band energies, 6 runs (24 atoms, spin-polarised): from 25 s (80 k-points, bands at 6 k-points) to 68 s (80 k-points, bands at 60 k-points) on 16 vCPUs (Intel Xeon), summing to 4.5 min.", "Our DFT code, r²SCAN+SOC single point with band energies, 2 runs (24 atoms, 12 k-points): 35 s (bands at 15 k-points) and 41 s (with a search for the band edges over many further k-points) on 16 vCPUs (Intel Xeon).", "Together these used 5.7 vCPU-hours."]}}